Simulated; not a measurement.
{"material": "amorphous Y₀.₉Ti₀.₁O₀.₉₄N₀.₄ on monolayer WSe₂", "family": "amorphous insulators on monolayer channels", "design": {"channel": "WSe2", "host": "Y", "guest": "Ti", "share": 0.1, "nitrogen": 0.3}, "what": "one periodic stack of amorphous Y₀.₉Ti₀.₁O₀.₉₄N₀.₄ and monolayer WSe₂, with two interfaces", "formula": "Ti5W12Y45H8N21O50Se24", "method": "A stack is periodic, with one perfect trigonal prismatic sheet of 12 formula units between the two faces of a film of the insulator. The film was melted and quenched alone by the learned potential PET-MAD, with every mass set to 25 u, and four hydrogens on each face, which extra anions balance (two H₂O in an oxide). Restraints kept it within 21 Å, the anions apart, and each hydrogen on an anion near its face. That potential, with D3's dispersion, laid the sheet on the film and set the stack's height. Then r²SCAN+rVV10 relaxed its atoms for up to about eight steps at Γ, and r²SCAN at one other k-point lined up the sheet and the film's middle by the potentials at their atoms. The insulator's edges are medians over 6 cells of the glass alone, which PET-MAD quenched and r²SCAN relaxed. They are from PBE0 with 1/ε∞ of exact exchange, in one snapshot of PET-MAD's zero-point and 300 K vibrations. The sheet is cut from the 2H crystal, as r²SCAN+rVV10 relaxes that. Its edges are the free sheet's in HSE06, each moved as spin–orbit coupling moves r²SCAN's. The code is our DFT code, but for the crystal, the spin–orbit shifts and the glass's ε∞, which are VASP's.", "check_against_measurements": {"summary": "This method failed its check, against 20 barriers for holes by photoemission on MoS₂ and WS₂ of one or more layers. A change of insulator was 1.31 eV off (root mean square), where 0.5 was allowed and predicting no change gives 1.28. The values were 1.0 eV off, and the worst, one each of TiO₂ and ZnO, 2.5 eV. Three changes of channel on silica were 0.95 eV off, against 0.57. Six conduction edges by internal photoemission were from 0.4 eV too low to 1.4 eV too high. These figures are from before hydrogen was tethered to the anions in the melt. The channel's gap, which the barrier for electrons subtracts, is unchecked, as are the density, the permittivity and the bonds.", "properties": {}}, "caveats": ["The barriers rest on the dipoles of the film's faces, which the potential and the assumed amount of hydrogen set, and the standard errors leave that out. The potential feels no long-range field, and nothing keeps a film unpolarised. So a stack's barriers are for the film's middle, between faces whose own can differ by 2 eV. An insulator that is grown on a sheet may meet it quite differently, and its screening of the sheet's gap isn't included.", "A stack has a gap if r²SCAN gives it over 0.3 eV at its one k-point. The others are averaged in, and the mean is unsound if they are the majority.", "By our own rule, a cell is partly crystallised if its cations' strongest Bragg peak is over half a perfect crystal's. Glassy ones have 0.15 to 0.4 of it, and some lie between.", "The hybrid's gaps of these glasses can miss those of real films by about 2 eV either way. Silica's is 9.9 eV against a measured 8.9 (Afanas'ev and Stesmans, 2000).", "The quick quench leaves defects in some films, such as molecules of water, or silicon with under four anions."], "this_stack": {"electron_barrier_ev": 2.306, "hole_barrier_ev": -0.042, "r2scan_gap_at_one_k_point_ev": 0.779}, "mean_of_all_stacks": {"electron_barrier_ev": 2.295, "hole_barrier_ev": -0.026, "percent_with_a_gap": 100.0}, "partly_crystallised": false, "strongest_bragg_peak_of_the_cations": 0.443, "closest_pair_across_without_hydrogen": {"atoms": "Se–O", "angstrom": 2.82}, "hydrogens_on_no_anion": 0, "oxygens_with_two_or_more_hydrogens": 0, "quench_ps": 14.4, "structure_from_learned_potential": {"lattice_angstrom": [[11.424, 0.0, 0.0], [-5.712, 9.894, 0.0], [0.0, 0.0, 24.429]], "sites_fractional": [["W", 0.192, 0.6909, 0.0664], ["Se", 0.8555, 0.3569, 0.9974], ["Se", 0.8604, 0.3591, 0.135], ["W", 0.3601, 0.0262, 0.0681], ["Se", 0.0251, 0.6909, 0.9984], ["Se", 0.0249, 0.6917, 0.1337], ["W", 0.1933, 0.1933, 0.0659], ["Se", 0.8578, 0.8576, 0.9996], ["Se", 0.8573, 0.8577, 0.1334], ["W", 0.3587, 0.5248, 0.0662], ["Se", 0.0263, 0.193, 0.9972], ["Se", 0.0274, 0.1969, 0.1321], ["W", 0.5264, 0.8588, 0.0684], ["Se", 0.1933, 0.5267, 0.9971], ["Se", 0.1914, 0.524, 0.1339], ["W", 0.525, 0.3574, 0.0667], ["Se", 0.1943, 0.0249, 0.9995], ["Se", 0.1909, 0.0259, 0.1348], ["W", 0.6901, 0.6889, 0.0665], ["Se", 0.3597, 0.3588, 0.9977], ["Se", 0.3593, 0.3585, 0.1342], ["W", 0.8593, 0.0279, 0.0662], ["Se", 0.5251, 0.6928, 0.999], ["Se", 0.526, 0.6898, 0.1347], ["W", 0.6913, 0.1939, 0.068], ["Se", 0.3623, 0.8599, 0.0008], ["Se", 0.3571, 0.8567, 0.1357], ["W", 0.8579, 0.5233, 0.0664], ["Se", 0.5251, 0.191, 0.9992], ["Se", 0.5246, 0.1928, 0.1363], ["W", 0.026, 0.8583, 0.0666], ["Se", 0.6911, 0.5229, 0.9986], ["Se", 0.6915, 0.5233, 0.1348], ["W", 0.0252, 0.3607, 0.0648], ["Se", 0.6903, 0.0279, 0.0003], ["Se", 0.6943, 0.0274, 0.1358], ["O", 0.7105, 0.1651, 0.6181], ["Y", 0.9916, 0.132, 0.5173], ["O", 0.5137, 0.9876, 0.6838], ["O", 0.8744, 0.8903, 0.791], ["Y", 0.2507, 0.967, 0.303], ["Y", 0.6111, 0.45, 0.5039], ["Y", 0.4014, 0.2743, 0.3775], ["Ti", 0.1205, 0.1952, 0.2828], ["O", 0.2708, 0.8214, 0.3536], ["Y", 0.5038, 0.9232, 0.8766], ["N", 0.1851, 0.1152, 0.3333], ["Y", 0.7362, 0.2156, 0.818], ["N", 0.3863, 0.6569, 0.2612], ["O", 0.0068, 0.5454, 0.2541], ["Y", 0.8341, 0.8448, 0.2808], ["Y", 0.0295, 0.3881, 0.762], ["N", 0.7061, 0.6255, 0.2825], ["O", 0.528, 0.7036, 0.6121], ["Y", 0.086, 0.9212, 0.7844], ["N", 0.388, 0.1684, 0.6749], ["Y", 0.8021, 0.5395, 0.785], ["O", 0.1656, 0.4477, 0.8408], ["O", 0.6973, 0.9611, 0.3], ["Y", 0.7106, 0.6191, 0.3824], ["O", 0.4838, 0.5767, 0.4964], ["O", 0.253, 0.8488, 0.8807], ["O", 0.9497, 0.1896, 0.8101], ["N", 0.3573, 0.3953, 0.6389], ["Y", 0.0791, 0.686, 0.6998], ["O", 0.8498, 0.5347, 0.3598], ["O", 0.6285, 0.9899, 0.7933], ["N", 0.7347, 0.2584, 0.304], ["N", 0.3154, 0.9611, 0.763], ["O", 0.2139, 0.3887, 0.7332], ["Y", 0.0551, 0.4845, 0.5182], ["Y", 0.923, 0.2721, 0.6395], ["O", 0.1627, 0.3629, 0.4841], ["O", 0.2463, 0.1415, 0.4472], ["O", 0.201, 0.1436, 0.7844], ["Y", 0.8179, 0.0229, 0.7497], ["Y", 0.0854, 0.648, 0.3957], ["Y", 0.739, 0.9739, 0.3914], ["O", 0.7536, 0.8842, 0.6778], ["Y", 0.8112, 0.8487, 0.8738], ["O", 0.9038, 0.435, 0.8175], ["N", 0.2212, 0.5504, 0.5827], ["O", 0.5191, 0.9107, 0.5438], ["N", 0.2059, 0.6259, 0.746], ["O", 0.9972, 0.1388, 0.669], ["Y", 0.1689, 0.4893, 0.2794], ["O", 0.4332, 1.0, 0.2585], ["O", 0.0371, 0.8318, 0.274], ["O", 0.8147, 0.2223, 0.7258], ["O", 0.5442, 0.1343, 0.8619], ["N", 0.9394, 0.0991, 0.4332], ["N", 0.7176, 0.6106, 0.8601], ["O", 0.8024, 0.9784, 0.562], ["Y", 0.6515, 0.6628, 0.6716], ["O", 0.0251, 0.6488, 0.5571], ["Ti", 0.2669, 0.0959, 0.5158], ["Y", 0.4258, 0.9574, 0.4304], ["O", 0.8175, 0.612, 0.7017], ["N", 0.461, 0.1099, 0.3641], ["N", 0.7969, 0.7115, 0.592], ["O", 0.6056, 0.3842, 0.4244], ["Y", 0.8305, 0.1537, 0.261], ["Y", 0.706, 0.1776, 0.5292], ["O", 0.0175, 0.704, 0.7897], ["N", 0.0848, 0.003, 0.5459], ["N", 0.9714, 0.0613, 0.2395], ["Y", 0.6611, 0.7579, 0.5366], ["O", 0.9252, 0.2731, 0.5496], ["Y", 0.3808, 0.6068, 0.4202], ["Y", 0.0422, 0.9848, 0.4015], ["Y", 0.4648, 0.8487, 0.3053], ["N", 0.4061, 0.2735, 0.5439], ["Y", 0.9645, 0.7734, 0.5138], ["Ti", 0.2928, 0.9771, 0.6877], ["N", 0.8275, 0.8481, 0.3693], ["N", 0.1076, 0.9347, 0.6903], ["O", 0.0488, 0.8033, 0.4317], ["O", 0.6298, 0.3087, 0.7715], ["Y", 0.2066, 0.2091, 0.6982], ["Y", 0.059, 0.3151, 0.4024], ["Y", 0.1583, 0.6491, 0.8348], ["O", 0.0468, 0.0054, 0.8795], ["Y", 0.8344, 0.5346, 0.6131], ["Y", 0.1441, 0.2388, 0.8486], ["Y", 0.292, 0.7756, 0.5574], ["Y", 0.4223, 0.1899, 0.8073], ["Y", 0.6169, 0.9335, 0.6228], ["O", 0.9621, 0.4716, 0.6683], ["Y", 0.3635, 0.5337, 0.7992], ["Y", 0.6147, 0.2087, 0.6886], ["O", 0.1948, 0.5306, 0.3662], ["Y", 0.3104, 0.5617, 0.6669], ["Y", 0.3196, 0.4398, 0.5478], ["Y", 0.7728, 0.4752, 0.2758], ["O", 0.2636, 0.8129, 0.6477], ["O", 0.6727, 0.9013, 0.8968], ["O", 0.2527, 0.3578, 0.2543], ["N", 0.0159, 0.2655, 0.3114], ["O", 0.7541, 0.6684, 0.4769], ["O", 0.3892, 0.7325, 0.8338], ["N", 0.4646, 0.5059, 0.3686], ["O", 0.6274, 0.3896, 0.6374], ["Y", 0.7432, 0.3179, 0.395], ["Y", 0.4802, 0.5038, 0.2773], ["Ti", 0.5441, 0.1743, 0.2954], ["O", 0.378, 0.362, 0.8358], ["O", 0.6585, 0.1122, 0.4429], ["O", 0.2261, 0.6744, 0.4686], ["Ti", 0.4454, 0.3043, 0.6206], ["O", 0.5097, 0.8259, 0.3971], ["Y", 0.4283, 0.8377, 0.7497], ["N", 0.5246, 0.3238, 0.2878], ["O", 0.321, 0.9695, 0.5073], ["O", 0.954, 0.4179, 0.4325], ["O", 0.4867, 0.6628, 0.7279], ["Y", 0.9445, 0.9299, 0.6292], ["O", 0.7538, 0.3913, 0.5344], ["H", 0.0328, 0.5911, 0.2191], ["H", 0.3948, 0.6762, 0.2201], ["H", 0.0183, 0.7405, 0.2676], ["H", 0.0072, 0.0286, 0.2083], ["H", 0.0915, 0.9994, 0.9122], ["H", 0.6138, 0.554, 0.8603], ["H", 0.7397, 0.5724, 0.8941], ["H", 0.2165, 0.8655, 0.9133]]}, "structure_after_r2scan": {"lattice_angstrom": [[11.424, 0.0, 0.0], [-5.712, 9.894, 0.0], [0.0, 0.0, 24.429]], "sites_fractional": [["W", 0.2469, 0.7024, 0.0682], ["Se", 0.9103, 0.3681, 0.0013], ["Se", 0.9148, 0.3684, 0.1387], ["W", 0.4137, 0.0359, 0.0697], ["Se", 0.0773, 0.6996, 0.0007], ["Se", 0.0823, 0.7051, 0.1367], ["W", 0.2474, 0.2038, 0.068], ["Se", 0.9079, 0.8653, 0.0014], ["Se", 0.912, 0.8677, 0.1364], ["W", 0.4127, 0.5348, 0.0696], ["Se", 0.08, 0.2033, 0.9993], ["Se", 0.0824, 0.205, 0.1357], ["W", 0.581, 0.8688, 0.0701], ["Se", 0.2476, 0.536, 0.9998], ["Se", 0.244, 0.535, 0.1368], ["W", 0.5787, 0.3677, 0.0706], ["Se", 0.2476, 0.0356, 0.0004], ["Se", 0.2452, 0.036, 0.1372], ["W", 0.7427, 0.6988, 0.0704], ["Se", 0.4156, 0.3706, 0.0006], ["Se", 0.4114, 0.3678, 0.1386], ["W", 0.9137, 0.0375, 0.0689], ["Se", 0.5788, 0.7016, 0.0014], ["Se", 0.5784, 0.7006, 0.1391], ["W", 0.7452, 0.2027, 0.0708], ["Se", 0.417, 0.8703, 0.0016], ["Se", 0.4125, 0.8683, 0.1377], ["W", 0.9127, 0.5351, 0.0703], ["Se", 0.5803, 0.203, 0.0016], ["Se", 0.5772, 0.2007, 0.1394], ["W", 0.0791, 0.8684, 0.0683], ["Se", 0.7454, 0.5335, 0.0024], ["Se", 0.7457, 0.5341, 0.1396], ["W", 0.0799, 0.3692, 0.068], ["Se", 0.7459, 0.038, 0.002], ["Se", 0.7481, 0.036, 0.1386], ["O", 0.6897, 0.1605, 0.6139], ["Y", 0.969, 0.1275, 0.5157], ["O", 0.504, 0.986, 0.6843], ["O", 0.8583, 0.8861, 0.7905], ["Y", 0.237, 0.9775, 0.3019], ["Y", 0.589, 0.4494, 0.5023], ["Y", 0.3935, 0.277, 0.3745], ["Ti", 0.111, 0.2061, 0.2814], ["O", 0.2529, 0.8328, 0.3538], ["Y", 0.4898, 0.9129, 0.8731], ["N", 0.1726, 0.1276, 0.3334], ["Y", 0.7187, 0.2067, 0.8152], ["N", 0.3783, 0.6695, 0.2628], ["O", 0.0041, 0.5676, 0.2597], ["Y", 0.8139, 0.8509, 0.2825], ["Y", 0.0122, 0.3787, 0.7598], ["N", 0.6935, 0.6329, 0.2785], ["O", 0.5057, 0.6905, 0.616], ["Y", 0.0648, 0.9076, 0.7766], ["N", 0.3748, 0.1609, 0.6749], ["Y", 0.7889, 0.5328, 0.7839], ["O", 0.149, 0.4418, 0.8406], ["O", 0.6843, 0.9691, 0.3025], ["Y", 0.6987, 0.6207, 0.3833], ["O", 0.4578, 0.5669, 0.4971], ["O", 0.2522, 0.8213, 0.8914], ["O", 0.9281, 0.1808, 0.809], ["N", 0.3286, 0.3757, 0.637], ["Y", 0.0706, 0.6735, 0.6964], ["O", 0.8317, 0.5344, 0.3581], ["O", 0.6139, 0.9788, 0.7928], ["N", 0.7224, 0.2682, 0.2956], ["N", 0.2901, 0.9408, 0.7606], ["O", 0.1965, 0.3688, 0.7379], ["Y", 0.0334, 0.4819, 0.5172], ["Y", 0.9051, 0.2667, 0.6368], ["O", 0.1387, 0.35, 0.4834], ["O", 0.2613, 0.1023, 0.4392], ["O", 0.1839, 0.1276, 0.7827], ["Y", 0.8013, 0.0174, 0.747], ["Y", 0.0662, 0.645, 0.394], ["Y", 0.7185, 0.97, 0.3943], ["O", 0.736, 0.8808, 0.676], ["Y", 0.8015, 0.8519, 0.8732], ["O", 0.8861, 0.4239, 0.8154], ["N", 0.194, 0.5324, 0.584], ["O", 0.5013, 0.868, 0.5422], ["N", 0.1923, 0.6104, 0.7428], ["O", 0.9791, 0.134, 0.6674], ["Y", 0.1604, 0.4997, 0.2794], ["O", 0.4122, 0.0035, 0.254], ["O", 0.0188, 0.8425, 0.279], ["O", 0.7957, 0.212, 0.7233], ["O", 0.5233, 0.1221, 0.8596], ["N", 0.9256, 0.0989, 0.4308], ["N", 0.7169, 0.6131, 0.8622], ["O", 0.7877, 0.972, 0.5632], ["Y", 0.6384, 0.6604, 0.673], ["O", 0.0094, 0.6476, 0.5584], ["Ti", 0.2547, 0.0828, 0.5133], ["Y", 0.402, 0.9704, 0.4283], ["O", 0.7991, 0.6077, 0.7019], ["N", 0.4596, 0.1183, 0.357], ["N", 0.7782, 0.7083, 0.5914], ["O", 0.5919, 0.3823, 0.4234], ["Y", 0.8193, 0.1581, 0.2623], ["Y", 0.6921, 0.1961, 0.5267], ["O", 0.0057, 0.6933, 0.7875], ["N", 0.0672, 0.9985, 0.5366], ["N", 0.9581, 0.0682, 0.2386], ["Y", 0.6298, 0.7496, 0.5375], ["O", 0.9025, 0.2698, 0.5469], ["Y", 0.367, 0.6127, 0.4202], ["Y", 0.026, 0.9807, 0.4011], ["Y", 0.4509, 0.8623, 0.3065], ["N", 0.3868, 0.2633, 0.541], ["Y", 0.9395, 0.7644, 0.5129], ["Ti", 0.2794, 0.968, 0.6858], ["N", 0.8091, 0.8475, 0.3701], ["N", 0.0939, 0.9315, 0.6856], ["O", 0.0206, 0.7907, 0.4307], ["O", 0.6135, 0.3019, 0.7701], ["Y", 0.1867, 0.1951, 0.6962], ["Y", 0.0445, 0.3157, 0.4012], ["Y", 0.1476, 0.6412, 0.8321], ["O", 0.0326, 0.0097, 0.8828], ["Y", 0.8168, 0.5354, 0.6135], ["Y", 0.1273, 0.2307, 0.8422], ["Y", 0.2766, 0.7623, 0.5565], ["Y", 0.405, 0.1825, 0.8048], ["Y", 0.6026, 0.9312, 0.6207], ["O", 0.9361, 0.4595, 0.6691], ["Y", 0.348, 0.5234, 0.7987], ["Y", 0.6026, 0.208, 0.6864], ["O", 0.1824, 0.5347, 0.3659], ["Y", 0.2979, 0.5492, 0.6657], ["Y", 0.2921, 0.4242, 0.5468], ["Y", 0.7638, 0.4852, 0.2737], ["O", 0.2561, 0.8055, 0.6472], ["O", 0.6581, 0.8962, 0.9019], ["O", 0.242, 0.3669, 0.2499], ["N", 0.0075, 0.277, 0.3093], ["O", 0.728, 0.6656, 0.4762], ["O", 0.3759, 0.7231, 0.8302], ["N", 0.453, 0.5098, 0.3687], ["O", 0.6077, 0.3862, 0.635], ["Y", 0.7232, 0.3134, 0.3902], ["Y", 0.4683, 0.5132, 0.2783], ["Ti", 0.5317, 0.1827, 0.2876], ["O", 0.3614, 0.349, 0.8352], ["O", 0.6366, 0.1158, 0.4429], ["O", 0.202, 0.6627, 0.4685], ["Ti", 0.4254, 0.2931, 0.619], ["O", 0.4868, 0.8323, 0.397], ["Y", 0.4142, 0.8259, 0.7463], ["N", 0.5081, 0.3306, 0.284], ["O", 0.3186, 0.9634, 0.515], ["O", 0.9327, 0.4121, 0.4301], ["O", 0.4733, 0.6492, 0.7292], ["Y", 0.9234, 0.9254, 0.6249], ["O", 0.7433, 0.4046, 0.5328], ["H", 0.0431, 0.6358, 0.2315], ["H", 0.3988, 0.6908, 0.2219], ["H", 0.9945, 0.7484, 0.2808], ["H", 0.9958, 0.0214, 0.2145], ["H", 0.0777, 0.0061, 0.9156], ["H", 0.6142, 0.5542, 0.8667], ["H", 0.7508, 0.5789, 0.8937], ["H", 0.2191, 0.8761, 0.9073]]}, "definitions": "The barrier for holes is the channel's valence edge less the insulator's, and that for electrons is the insulator's conduction edge less the channel's. By our own rule, the glass's valence edge passes over one filled level for every 20 anions, which in oxides usually puts it 0.2 to 0.7 eV under the highest, and with nitrogen can put it further. Its conduction edge passes over up to as many empty levels that are spread over fewer than ten atoms.", "run_times": ["r²SCAN and HSE06 on the channel in our DFT code, 2 runs (3 to 12 atoms): 24 to 45 s each on 16 vCPUs (AMD EPYC, Intel Xeon).", "melt, quench and vibrations of the glass with PET-MAD, 6 runs (101 atoms): 1,977 to 2,449 s each on 4 vCPUs (AMD EPYC).", "r²SCAN relaxation of the glass in our DFT code, 6 runs (101 atoms): 224 to 475 s each on 16 vCPUs (AMD EPYC, Intel Xeon).", "levels of the glass in our DFT code, once with HSE06 and twice with dielectric-dependent PBE0, 6 runs (101 atoms): 258 to 420 s each on 16 vCPUs (AMD EPYC).", "melt and quench of the film with PET-MAD, 16 runs (129 atoms): 1,129 to 3,115 s each on 4 vCPUs (AMD EPYC, Intel Xeon).", "relaxation of the sheet on the film with PET-MAD and D3, 16 runs (165 atoms): 224 to 1,116 s each on 4 vCPUs (AMD EPYC, Intel Xeon).", "r²SCAN+rVV10 relaxation of the stack in our DFT code, 16 runs (165 atoms): 97 to 572 s each on 16 vCPUs (AMD EPYC, Intel Xeon)."]}